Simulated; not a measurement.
{"formula": "CrS6F2", "space_group": "C2/m", "property": "band gap", "method": {"name": "HSE06, without phonons or spin–orbit coupling", "program": "dft", "known_error": "In our tests on 44 magnetic insulators of 3d metals, HSE06 missed the measured gap, mostly an edge of absorption, by 0.7 eV on average, and was usually too wide."}, "notes": ["Whether the gap is direct is judged in the zone of the magnetic cell, which is twice as large as the crystal's primitive cell and folds its bands.", "The remaining notes are on the crystal's structure and ground state.", "r²SCAN+rVV10 can choose the wrong magnetic order, or give one to a crystal that really has none."], "values": {"band_gap_eV": 2.13, "gap_type": "indirect", "least_direct_gap_eV": 2.16}, "structure": {"cell": {"a": 9.183, "b": 10.55, "c": 3.444, "beta": 87.29}, "sites": [["Cr", "2a", 0, 0, 0], ["S", "4i", 0.2965, 0, 0.8929], ["S", "8j", 0.1022, 0.3439, 0.8658], ["F", "4h", 0, 0.1114, 0.5]], "relaxed_in": "r²SCAN+rVV10", "starting_structure": "a calculated one from the Alexandria database"}, "ground_state": {"method": "r²SCAN+rVV10", "program": "dft", "energy_above_hull_meV_per_atom": 314, "band_gap_eV": 0.87, "magnetic_order": "antiferromagnetic"}, "run_times": {"this_property": ["HSE06 single point with band energies (18 atoms, 3×3×3 k-mesh, bands at 10 k-points, spin-polarised): 56 s on 16 vCPUs (AMD EPYC)."]}}